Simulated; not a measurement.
{"formula": "MgP4", "space_group": "P2_1/c", "property": "orbital make-up of the electronic states", "method": {"name": "r²SCAN, with Löwdin's projections of the states", "program": "our DFT code", "known_error": "In our tests on 61 crystals, our DFT code and VASP agreed within 0.05 eV on a centre and 1 point on a share nine times in ten, but another choice of orbitals often changes a share by 10 to 60% of itself, and typically moves a centre by 0.1 eV, or by 0.3 for an early metal's d and 0.7 for a metal's p."}, "notes": ["Our DFT code projects the states on free atoms' orbitals, made orthogonal by Löwdin's method, and our own script averages over energy, so counts and shares are approximate.", "A shell's centre is the mean energy of the middle 80% of its filled states, over all its element's atoms, and its marks are the means around their 10% and 90% points. Its count includes its share of the bonds, so a formally empty shell has one too.", "Energies are from the valence-band top, and states are counted down to −17 eV. A shell may have gaps between its marks, so its centre is a mean and needn't be a level. Weight in a distant band can pull a mark far out, and the centre too.", "The shares of the highest filled and the lowest empty state are means over any states that are degenerate with them. Those within 0.3 eV can differ, since a flatter band nearby can outweigh that state.", "The rest of the states lies in shells that aren't named, such as most elements' outer s, or in no orbital, as between the atoms. Most metals' empty p shells aren't projected on, so their neighbours' counts and shares take in part of that weight."], "values": {"filled_shells": {"P 3p": {"electrons_per_atom": 3.6, "centre_eV": -3.85, "lower_mark_eV": -9.4, "upper_mark_eV": -1.1}}, "shares_within_0.3_eV_of_the_valence_band_top_percent": {"P 3p": 91, "the rest": 9}, "shares_within_0.3_eV_of_the_conduction_band_bottom_percent": {"P 3p": 72, "the rest": 28}, "shares_of_the_highest_filled_state_percent": {"P 3p": 93, "the rest": 7}, "shares_of_the_lowest_empty_state_percent": {"P 3p": 72, "the rest": 28}}, "structure": {"cell": {"a": 5.175, "b": 5.104, "c": 7.56, "beta": 98.77}, "sites": [["Mg", "2a", 0, 0, 0], ["P", "4e", 0.2535, 0.2061, 0.7536], ["P", "4e", 0.3975, 0.6086, 0.0994]], "relaxed_in": "r²SCAN", "starting_structure": "a measured one from the Crystallography Open Database"}, "ground_state": {"method": "r²SCAN", "program": "our DFT code", "energy_above_hull_meV_per_atom": 0, "magnetic_order": "none"}, "notes_on_the_results": {"notes": ["The remaining notes are on the crystal's structure and ground state.", "At its size, the gap in r²SCAN is typically 20 to 40% too narrow, by our tests, and can be under half the real one."]}, "run_times": {"this_property": ["Our DFT code, r²SCAN single point with density of states (10 atoms, 144 k-points, 968-point k-mesh for the density of states): 9 s on 16 vCPUs (AMD EPYC)."]}}